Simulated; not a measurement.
{"film": "amorphous Ga–Zn oxide (Ga:Zn = 5:1)", "defect": "one added H", "method": "Plane-wave PAW DFT in VASP 6.6.1, with the potentials In_d, Ga_d_GW, Zn, O and H, at 450 eV, in a periodic amorphous cell of about 72 metal atoms, made self-consistent at the one k-point (¼, ¼, ¼). Each run begins with a rough one in PBEsol, which in a charged cell gives a BRMIX warning, as it starts from neutral atoms. Every run is a single point at a structure that r²SCAN relaxed in our DFT code, in a cell that a learned potential had quenched. A defect's structure is a minimum from a search about one site. It needn't be the lowest there, nor its charge the stable one. The cell has one defect for about 100 O, and a uniform background cancels any charge. Its O are matched to the perfect film's by the least movement, which also names any vacant site, and a distance from the defect is from the nearest of that site and its H. r²SCAN and LAK are meta-GGAs, and HSE06 is a screened hybrid. A shift is a core electron's binding energy, as XPS sees it, less its element's mean in the perfect cell. An initial-state shift has no hole, and is that of the depth of r²SCAN's 1s level, for the metals too. A shift with the hole comes from the cost in total energy of taking an electron from one atom's O 1s, In 3d, Ga 2p or Zn 2p shell and out of the cell, while the valence electrons relax, without spin, and the atoms and the other core electrons are held. That cost less the 1s level's depth is set against its mean over eight O, or two atoms of that metal, drawn at random from the perfect cell, and the difference is added to the initial-state shift. A defect's cell is aligned with the perfect one on the levels of the half of the atoms that lie furthest from the defect. The atoms described are any hydroxyl's O, the nearest metal to any H on metal and, where electrons are trapped, the nearby metal or pair of metals whose spheres gain most s electrons in r²SCAN. Beside an H, those must also match the metals that hold the electrons in our DFT code. If that leaves no O or no metal, the most changed one is added, which is that within 4 Å whose 1s level the defect moves most, up or down. In, Ga and Zn count as bonded to O within 2.65, 2.35 and 2.5 Å, and to H within 2.45, 2.2 and 2.25, and H to O within 1.3.", "film's_making": "The film is modelled by 8 cubic, periodic and stoichiometric cells of 174 atoms, with no surface and no hydrogen of their own. A learned potential cooled each from a melt, at 10 K/ps from 1,900 to 700 K, at no pressure. r²SCAN relaxed the cells to zero pressure, though a cube keeps a shear stress of about 1 GPa, and aged them: it put a vacancy (neutral, and +2) or a proton at each O, or a hydride beside each metal atom, relaxed, undid that and relaxed again, and kept any form that was over 0.04 eV lower with no O–O or metal–metal bond. A wider search can still find lower ones. A sputtered or ALD film isn't made so, and its structure may differ.", "known_errors": "An initial-state shift can have the wrong sign beside a defect: in our first 450 or so defects, r²SCAN's hole added 0.4 to 1.0 eV at a hydroxyl, and took 0.3 to 1.0 eV from a metal with trapped electrons, 0.2 ± 0.1 from a hydride's metal and 0.1 ± 0.2 from an O beside a vacancy. Beside a charged defect that was alone, with no free carriers, the shifts would be roughly 0.2 eV higher for each positive charge and lower for each negative one, which can be 100% of them, and that isn't added. The few drawn atoms leave the zero of the shifts with a hole unsure by about 0.04 eV, or 8% of a shift of 0.5 eV. In five defects' cells, a cutoff of 600 eV or four k-points moved r²SCAN's shifts by at most 0.01 eV, or 2% of their mean size. Between gases, such shifts were within about 5% of those of PySCF with all electrons, though each metal had only two or three gases. No larger cell was tried, and no second code has repeated a film.", "lab_check": "Against hydroxyls' measured O 1s shifts in eight crystalline hydroxides and oxyhydroxides, r²SCAN's were 14% (0.16 eV) off on average, mostly too small, which passes our bar of 25%. LAK's and HSE06's were 12% off. In amorphous InGaZnO₄, ZnGa₂O₄ and ZnAl₂O₄, seven separations of O 1s from a metal's line, less the same in that metal's own oxide, were 92% (0.23 eV) off in r²SCAN, which misses that bar, though the sources themselves scatter by 0.1 to 0.3 eV. The shifts of metal–metal bonds in GaSe and InSe had the right sign and were 33% too small, but are too few for a test. No shift at a vacancy or a hydride was checked.", "series": "XPS shifts: added H atoms in amorphous Ga–Zn oxide (Ga:Zn = 5:1)", "cell": {"name": "cell 2, site 115", "atoms_with_no_defect": "Ga60 Zn12 O102", "side_Å": 12.89, "film's_density_g/cm³": 5.2}, "charge": "−1", "hydrogen_is": "a hydroxyl", "atoms_within_4_Å_of_the_defect_or_described_below,_by_their_numbers_in_this_cell,_xyz_in_Å": "H 174: 0.00 0.00 0.00; O 134: 0.12 0.78 0.56; O 115: -0.04 -1.68 1.07; Ga 40: 0.25 -0.15 2.28; O 92: -1.81 -0.99 -1.11; Ga 57: 0.83 2.16 -0.66; Ga 42: -2.15 0.88 -0.66; O 157: -0.70 1.68 -1.69; O 75: 2.54 1.28 -0.29; Ga 19: -1.45 -2.49 -0.04; Ga 48: 1.45 -2.59 0.51; O 105: 0.28 -1.33 -2.92; Ga 38: -2.71 0.56 1.66; O 72: -1.45 0.09 2.97; Ga 29: 3.15 -0.26 -1.07; O 100: 1.32 1.30 2.78; O 79: 2.54 -2.00 -0.85; Zn 68: 2.87 0.92 1.60; Ga 14: -1.56 -1.04 -2.95; O 106: 0.12 -3.46 -0.78; O 78: 2.99 -1.10 1.82; O 143: 0.51 3.69 0.39; O 164: -2.72 -2.56 1.36", "about_this_form": ["Its H is bonded as at charge +1, and metals nearby trap the two further electrons. Except in Ga-rich films with no In, such forms nearly always lie over their site's form at +1 in HSE06, even with the Fermi level at the conduction edge."], "atoms": [{"line": "O 1s of atom 134", "is": "a hydroxyl's O", "neighbours_(and_how_many_O_each_metal_has)": "Ga at 1.96 Å (5 O), Ga at 1.98 Å (5 O); H at 0.969 Å", "from_the_defect_Å": 0.97, "in_the_perfect_film": "Ga at 1.83 Å (4 O), Ga at 1.87 Å (5 O), Zn at 2.07 Å (5 O)", "moved_from_there_Å": 1.64, "initial-state_shift_in_r²SCAN_eV": -0.05, "of_which_the_change_from_the_perfect_film_eV": 0.06, "shift_with_the_hole_eV": {"r²SCAN": 0.4, "LAK": 0.5, "HSE06": 0.38}}, {"line": "Ga 2p of atom 38", "is": "a metal with a share of the trapped electrons", "neighbours": "O at 1.88, 1.92 and 1.94 Å; nearest metal Ga at 2.41 Å", "from_the_defect_Å": 3.23, "in_the_perfect_film": "O at 1.84, 1.86, 1.87, 2.00 and 2.08 Å; nearest metal Ga at 2.97 Å", "moved_from_there_Å": 0.66, "s_electrons_gained_in_r²SCAN": 0.16, "initial-state_shift_in_r²SCAN_eV": -0.2, "of_which_the_change_from_the_perfect_film_eV": -0.26, "shift_with_the_hole_eV": {"r²SCAN": -0.59, "LAK": -0.61, "HSE06": -0.64}}, {"line": "Ga 2p of atom 42", "is": "a metal with a share of the trapped electrons", "neighbours": "O at 1.84, 1.95 and 1.95 Å; nearest metal Ga at 2.41 Å", "from_the_defect_Å": 2.42, "in_the_perfect_film": "O at 1.79, 1.83, 1.85 and 1.86 Å; nearest metal Ga at 2.99 Å", "moved_from_there_Å": 0.35, "s_electrons_gained_in_r²SCAN": 0.07, "initial-state_shift_in_r²SCAN_eV": -0.45, "of_which_the_change_from_the_perfect_film_eV": 0.15, "shift_with_the_hole_eV": {"r²SCAN": -0.85, "LAK": -0.88, "HSE06": -0.91}}], "other_atoms_within_4_Å": {"columns": "the atom (and its neighbours), its distance from the defect in Å, its initial-state shift in r²SCAN, and the change in that from the perfect film, in eV", "rows": ["O 115 (Ga3) 1.99 -0.51 -0.78", "Ga 40 (5 O, was 4 O) 2.30 -0.66 -0.84", "O 92 (Ga3) 2.34 -0.14 -0.11", "Ga 57 (5 O, was 4 O) 2.41 -0.29 -0.11", "O 157 (Ga2Zn) 2.48 -0.49 -0.42", "O 75 (Ga2Zn) 2.86 -0.10 -0.41", "Ga 19 (5 O, was 4 O) 2.88 -0.01 -0.14", "Ga 48 (4 O) 3.01 -0.16 -0.13", "O 105 (Ga2Zn) 3.22 -0.06 0.08", "O 72 (Ga4) 3.31 -0.49 -0.38", "Ga 29 (4 O) 3.33 0.00 -0.14", "O 100 (Ga2Zn, was Ga2Zn2) 3.34 -0.81 -1.28", "O 79 (Ga3Zn) 3.35 0.09 -0.19", "Zn 68 (4 O) 3.41 -0.07 -0.46", "Ga 14 (4 O) 3.50 -0.08 -0.02", "O 106 (Ga3Zn, was Ga2Zn) 3.55 0.29 0.48", "O 78 (GaZn2, was Ga2Zn) 3.67 -0.35 -0.40", "O 143 (Ga2Zn) 3.74 -0.26 -0.15", "O 164 (Ga3, was Ga4) 3.98 -0.11 -0.38"]}, "initial-state_shifts_in_r²SCAN_of_the_cell's_101_O_other_than_a_hydroxyl's": {"mean_change_from_the_perfect_film_of_the_12_within_4_Å_eV": -0.33, "greatest_eV": {"here": 0.8, "at_the_same_sites_in_the_perfect_film": 0.72}, "number_over_+0.8_eV": {"here": 0, "at_the_same_sites_in_the_perfect_film": 0}}, "rough_addition_to_the_shifts_beside_the_defect_if_it_were_alone,_with_no_background_or_free_carriers,_as_a_point_charge_in_the_film's_calculated_static_permittivity_eV": -0.24, "mean_seconds_for_one_hole_on_16_vCPUs,_with_the_last_two_starting_from_r²SCAN's_orbitals": {"the start in PBEsol": 196, "r²SCAN": 250, "LAK": 235, "HSE06": 2500}, "run_times": ["r²SCAN ground state, with core levels and field gradients, in VASP, 2 runs (174 to 175 atoms): 493 to 1,267 s each on 16 vCPUs (Intel Xeon).", "single points with a core hole in r²SCAN, then LAK, then HSE06, in VASP, 3 runs (175 atoms): 2,693 to 3,861 s each on 16 vCPUs (AMD EPYC, Intel Xeon).", "LAK ground state, with core levels and field gradients, in VASP (175 atoms): 498 s on 16 vCPUs (Intel Xeon).", "HSE06 ground state, with core levels and field gradients, in VASP (175 atoms): 4,791 s on 16 vCPUs (AMD EPYC)."]}